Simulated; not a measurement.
{"formula": "Ba2CaGa2As4", "space_group": "C2/m", "property": "band gap", "method": {"name": "HSE06, without phonons or spin–orbit coupling, but for the values that name the coupling", "program": "dft"}, "notes": ["HSE06's band edges were sought on its k-mesh, at points where the ground state's bands lie at or near their edges, and where its own levels pointed to a narrower gap. So a place that symmetry doesn't fix is usually taken from those bands, and is only rough.", "The change that spin–orbit coupling makes to the gap is from HSE06 made self-consistent with it.", "Coordinates of k are in the reciprocal axes of the conventional cell."], "structure": {"cell": {"a": 15.885, "b": 4.15, "c": 7.72, "beta": 109.42}, "sites": [["Ba", "4i", 0.1259, 0, 0.5521], ["Ca", "2a", 0, 0, 0], ["Ga", "4i", 0.3338, 0, 0.023], ["As", "4i", 0.2106, 0, 0.1816], ["As", "4i", 0.4784, 0, 0.255]], "relaxed_in": "r²SCAN+rVV10", "starting_structure": "a calculated one from the Alexandria database"}, "values": {"band_gap_eV": 0.52, "gap_type": "indirect", "valence_top_at": "near k = (1, 0.1, 0)", "conduction_bottom_at": "zone-boundary point k = (1, 0, −0.5)", "least_direct_gap_eV": 0.6, "least_direct_gap_at": "zone-boundary point k = (1, 0, −0.5)", "band_gap_with_spin_orbit_eV": 0.51, "least_direct_gap_with_spin_orbit_eV": 0.6}, "ground_state": {"method": "r²SCAN+rVV10", "program": "dft", "energy_above_hull_meV_per_atom": 6, "band_gap_eV": 0.21, "magnetic_order": "none"}, "notes_on_the_results": {"on_the_method": {"known_error": "In our tests on 27 semiconductors to which it gave under 1 eV, HSE06 missed the measured gap by 0.2 eV on average."}}, "run_times": {"this_property": ["HSE06 single point with band energies, 4 runs (9 atoms, bands at 5 k-points): from 26 s (36 k-points) to 43 s (80 k-points) on 16 vCPUs (AMD EPYC), summing to 2.2 min.", "r²SCAN+SOC single point with band energies (9 atoms, 60 k-points, with a search for the band edges over many further k-points): 18 s on 16 vCPUs (AMD EPYC).", "HSE06+SOC single point with band energies, 2 runs (9 atoms, 36 k-points): 2.9 min (bands at 2 k-points) and 3.1 min (bands at 5 k-points) on 16 vCPUs (AMD EPYC).", "r²SCAN single point, 2 runs (9 atoms): 9 s (48 k-points) and 14 s (160 k-points) on 4 vCPUs (AMD EPYC).", "r²SCAN single point with band energies (9 atoms, 96 k-points, bands at 178 k-points): 12 s on 16 vCPUs (AMD EPYC).", "r²SCAN single point with band energies, 2 runs (9 atoms, 96 k-points): 16 s (bands at 15 k-points) and 18 s (bands at 41 k-points) on 4 vCPUs (AMD EPYC).", "Together these used 2.4 vCPU-hours."]}}